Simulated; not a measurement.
{"formula": "Na4Li5(BO3)3", "space_group": "C2/c", "property": "band gap", "method": {"name": "HSE06, without phonons or spin–orbit coupling, but for the values that name the coupling", "program": "dft"}, "notes": ["Coordinates of k are in the reciprocal axes of the conventional cell."], "structure": {"cell": {"a": 12.369, "b": 7.299, "c": 9.73, "beta": 107.62}, "sites": [["Na", "8f", 0.1213, 0.2422, 0.0152], ["Na", "8f", 0.2215, 0.4448, 0.2849], ["Li", "4e", 0, 0.2782, 0.25], ["Li", "8f", 0.0455, 0.0312, 0.6397], ["Li", "8f", 0.0928, 0.3898, 0.5116], ["B", "4e", 0, 0.6049, 0.25], ["B", "8f", 0.1676, 0.0845, 0.4039], ["O", "4e", 0, 0.7929, 0.25], ["O", "8f", 0.0275, 0.4943, 0.6448], ["O", "8f", 0.0879, 0.1205, 0.4763], ["O", "8f", 0.1456, 0.1463, 0.2631], ["O", "8f", 0.2365, 0.4855, 0.0291]], "relaxed_in": "r²SCAN", "starting_structure": "a measured one from the Crystallography Open Database"}, "values": {"band_gap_eV": 5.8, "gap_type": "indirect, but nearly direct", "valence_top_at": "zone-boundary point k = (0.5, 0.5, 0)", "conduction_bottom_at": "Γ", "least_direct_gap_eV": 5.82, "least_direct_gap_at": "Γ", "band_gap_with_spin_orbit_eV": 5.8}, "ground_state": {"method": "r²SCAN", "program": "dft", "energy_above_hull_meV_per_atom": 0, "band_gap_eV": 4.67, "magnetic_order": "none"}, "notes_on_the_results": {"notes": ["Spin–orbit coupling doesn't change the gap in r²SCAN on this structure, and so is taken not to change HSE06's."], "on_the_method": {"known_error": "In our tests on crystals other than halides to which it gave 4 to 6 eV, HSE06 missed 14 measured band gaps by 0.4 eV on average, nearly always too narrow, and 28 edges of absorption by as much, either way."}}, "run_times": {"this_property": ["HSE06 single point with band energies (42 atoms, 18 k-points, bands at 2 k-points): 2.1 min on 16 vCPUs (Intel Xeon).", "r²SCAN+SOC single point with band energies (42 atoms, 24 k-points, with a search for the band edges): 27 min on 16 vCPUs (Intel Xeon).", "Together these used 7.6 vCPU-hours.", "Of these, the runs added for a study of the band edges with spin–orbit coupling used 7.1 vCPU-hours."]}}